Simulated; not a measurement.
{"material": "amorphous La₂O₃", "defect": "Mo in place of La", "method": "These results are calculated by density functional theory, in the hybrid HSE06 unless a key names another functional. The film is modelled by 6 periodic cells, with no surface, which were chosen from 9 for a low energy and a wide gap. First the learned potential PET-MAD-S 1.6 quenched them from the melt at about 400 K/ps, with springs to keep hot anions from pairing. r²SCAN then aged each by keeping whichever of over 100 local disturbances lowered it, and r²SCAN+rVV10 relaxed it to zero stress. Plain r²SCAN then relaxed its atoms once more. Each site is a random La atom of a cell. The film only relaxes about the defect, and isn't melted or annealed with it, so an impurity that was there during growth may be bonded otherwise. Our plane-wave PAW DFT code relaxed each charge at fixed volume and spin, first in r²SCAN (500 eV) from distorted starts and from the neighbouring charges' structures, and then in HSE06 (450 eV) from the best of those, at Γ. Spin–orbit coupling and zero-point motion are left out. Charged cells have Kumagai and Oba's correction, and vertical levels that of Gake et al., both in our own code, with the film's dielectric constants from perturbation theory in r²SCAN, at Γ in one to three of its cells.", "known_error": "In our tests, mostly on vacancies, H and main-group guests in oxides and nitrides, a site's thermodynamic level in HSE06 moved by 0.05 eV in VASP at the same structures (root mean square), by 0.2 in a cell four times as large, and by 0.2 with 60% more starts, which moved a mean of six sites by 0.1. Most hardly moved, and a few by 1 eV or more. Those starts moved HSE06's vertical levels by 0.4 eV, and formation energies in both HSE06 and r²SCAN by 0.2, apart from two sites in Si₃N₄. Where we compared them, HSE06's gaps of such cells lay from about 1.5 eV under measured ones (SiO₂ and AlN) to about 1 over (Nb₂O₅), so whether a level near an edge is in a real film's gap isn't settled.", "check_against_measurements": "In HSE06, eleven vertical levels in amorphous oxides were 0.9 eV from measured absorption, photoemission and detrapping energies (root mean square), which misses our bar of 0.6, though an absorption also has the attraction that these leave out. The error in a change was 1.2 eV, against 2.1 for predicting none. HSE06's thermodynamic levels in two silicate glasses failed against redox potentials in melts: under 80% of pairs were in order, and changes were worse than predicting none. A melt compensates each charge and these cells don't, and the errors follow the defect's charge, by about 1 eV for each unit.", "definitions": "A level is the Fermi level at which two relaxed charges are equal in energy, whatever barrier lies between them. A vertical level keeps the atoms of its first charge, and has no attraction between electron and hole. Each method's edges are its own highest filled and lowest empty levels of the same cell with nothing added. They can be tail states, and they and the film's own traps can lie on the miscoordinated atoms that a fast quench leaves. U is the level at which a charge gains an electron less that at which it loses one. It is given only at sites where every carrier is on or beside the defect, and the spin on the Mo changes in both steps with no bond between anions made or broken, so its mean needn't be the difference of the mean levels. A carrier counts as spread if under about half of it lies in a sphere of 15 atoms' volume. So small a cell can't hold a shallow, hydrogen-like state. A state with no unpaired electron is spin-restricted. Each method has its own state of each charge, which is the lowest that it found, except that one with a spread carrier has to be 0.7 eV lower to count, and one with a carrier trapped elsewhere 0.5 eV. Charges that weren't tried can be lower, as the film itself can trap further carriers. A bond is any contact within 0.45 Å of the covalent radii's sum that no third atom bridges at over 80°. Formation energies have the Fermi level at the method's own valence edge, and exchange atoms with bcc Mo and double hcp La. They leave out what the glass itself gained, where undoing the defect shows a gain. If the Mo held all the change, its formal valence would be the charge plus 3. An atom's spin or share is that in its Voronoi cell.", "charges_tried": ["+3", "+2", "+1", "0", "−1"], "site": "5 of 6", "place_angstrom": [11.02, 2.14, 12.18], "bonds_of_the_La_that_was_there_in_r2scan": "O at 2.37, O at 2.39, O at 2.44, O at 2.44, O at 2.48 Å", "the_host_cells_atoms_by_number_of_bonds_in_r2scan": {"La": {"5": 8, "6": 17, "7": 15, "8": 2}, "O": {"3": 3, "4": 47, "5": 12, "6": 1}}, "structure_before_relaxing_made_from_the_r2scan_host": {"lattice_angstrom": [[12.421, 0.421, 0.186], [0.425, 12.312, 0.241], [0.185, 0.238, 12.143]], "positions_angstrom": {"La1": [4.16, 7.69, 5.84], "La2": [9.65, 11.9, 9.86], "La3": [10.95, 7.91, 4.19], "La4": [7.41, 8.99, 4.88], "La5": [1.46, 9.87, 4.12], "La6": [0.98, 8.54, 7.6], "La7": [1.62, 6.64, 2.17], "La8": [3.49, 9.17, 10.96], "La9": [10.35, 8.55, 9.67], "La10": [2.48, 11.75, 0.96], "La11": [3.89, 10.97, 7.68], "La12": [0.43, 1.17, 6.45], "La13": [2.88, 1.97, 9.9], "La14": [11.09, 0.85, 3.43], "La15": [5.96, 11.67, 10.76], "La16": [8.38, 11.49, 2.75], "La17": [4.83, 6.02, 12.04], "La18": [8.47, 5.75, 6.68], "La19": [6.52, 2.39, 9.13], "La20": [6.88, 8.6, 8.55], "La21": [10.77, 6.17, 0.32], "La22": [4.8, 8.68, 2.32], "La23": [4.47, 5.54, 8.35], "La24": [11.04, 4.44, 4.1], "La25": [4.81, 12.5, 3.65], "La26": [1.34, 4.95, 6.2], "La27": [11.62, 10.38, 1.04], "La28": [1.58, 5.58, 10.2], "La29": [1.01, 11.6, 9.94], "La30": [7.2, 2.44, 3.92], "La31": [7.65, 8.65, 12.23], "La32": [7.83, 6.08, 2.73], "La33": [10.48, 10.85, 6.29], "La34": [9.29, 2.31, 6.63], "La35": [1.57, 3.12, 1.08], "La36": [8.09, 5.39, 10.48], "La37": [11.13, 4.41, 8.86], "La38": [4.08, 2.4, 6.28], "La39": [5.24, 2.47, 0.69], "La40": [7.07, 12.0, 6.69], "La41": [4.62, 4.96, 3.65], "O42": [3.0, 7.71, 3.79], "O43": [6.21, 4.19, 10.94], "O44": [0.93, 1.55, 11.61], "O45": [8.65, 6.51, 12.48], "O46": [6.22, 6.57, 7.38], "O47": [10.91, 5.13, 6.61], "O48": [0.17, 11.58, 5.33], "O49": [8.94, 6.93, 8.77], "O50": [10.26, 6.12, 2.58], "O51": [5.58, 9.43, 6.55], "O52": [8.47, 3.92, 8.38], "O53": [4.4, 3.28, 8.46], "O54": [2.92, 3.92, 11.28], "O55": [3.86, 4.99, 5.91], "O56": [12.84, 6.0, 4.26], "O57": [6.54, 7.21, 10.6], "O58": [2.16, 9.82, 9.03], "O59": [6.74, 2.1, 6.32], "O60": [6.37, 0.97, 2.03], "O61": [1.81, 2.81, 5.64], "O62": [5.86, 7.16, 4.21], "O63": [1.36, 10.24, 11.85], "O64": [5.23, 9.75, 0.22], "O65": [5.13, 9.86, 9.39], "O66": [8.86, 0.67, 4.42], "O67": [4.46, 12.48, 5.9], "O68": [12.52, 8.84, 2.68], "O69": [11.47, 10.37, 8.65], "O70": [3.43, 11.86, 10.85], "O71": [0.65, 5.27, 0.39], "O72": [5.96, 6.87, 1.39], "O73": [3.56, 6.82, 10.21], "O74": [2.58, 9.47, 6.21], "O75": [9.76, 10.01, 4.17], "O76": [1.96, 0.55, 8.1], "O77": [4.83, 2.62, 4.08], "O78": [1.05, 4.01, 8.54], "O79": [11.15, 2.11, 8.19], "O80": [6.52, 4.14, 2.39], "O81": [6.75, 11.35, 4.43], "O82": [8.04, 13.15, 10.68], "O83": [10.39, 4.28, 11.19], "O84": [0.61, 11.32, 2.32], "O85": [4.95, 1.61, 10.93], "O86": [12.11, 9.07, 5.85], "O87": [11.63, 2.87, 2.13], "O88": [8.2, 9.97, 10.22], "O89": [8.64, 4.17, 4.69], "O90": [7.45, 9.22, 2.36], "O91": [10.29, 12.47, 1.75], "O92": [10.29, 8.6, -0.15], "O93": [3.28, 4.7, 1.86], "O94": [2.38, 6.64, 7.57], "O95": [11.16, 2.42, 5.19], "O96": [3.21, 1.4, 1.52], "O97": [11.44, 12.35, 11.29], "O98": [5.79, 12.6, 8.54], "O99": [9.22, 12.53, 7.67], "O100": [3.27, 7.61, 0.82], "O101": [3.46, 10.71, 2.91], "O102": [8.82, 7.14, 4.86], "O103": [11.84, 6.82, 9.96], "O104": [8.43, 9.8, 6.94], "Mo105": [11.02, 2.14, 12.18]}}, "gap_in_hse06_ev": 4.7, "gap_in_r2scan_ev": 3.69, "levels": [{"charges": "+3/+2", "above_valence_edge_in_hse06_ev": 2.35, "below_conduction_edge_in_hse06_ev": 2.35, "above_valence_edge_in_r2scan_ev": 1.85}, {"charges": "+2/+1", "above_valence_edge_in_hse06_ev": 2.82, "below_conduction_edge_in_hse06_ev": 1.88, "above_valence_edge_in_r2scan_ev": 2.23}, {"charges": "+1/0", "above_valence_edge_in_hse06_ev": 3.69, "below_conduction_edge_in_hse06_ev": 1.01, "above_valence_edge_in_r2scan_ev": 2.94}, {"charges": "0/−1", "above_valence_edge_in_hse06_ev": 3.25, "below_conduction_edge_in_hse06_ev": 1.45, "above_valence_edge_in_r2scan_ev": 2.58}, {"charges": "+1/−1", "above_valence_edge_in_hse06_ev": 3.47, "below_conduction_edge_in_hse06_ev": 1.23, "above_valence_edge_in_r2scan_ev": 2.76}], "vertical_levels": [{"from_charge": "+3", "to_charge": "+2", "above_valence_edge_in_hse06_ev": 3.52, "below_conduction_edge_in_hse06_ev": 1.17}, {"from_charge": "+2", "to_charge": "+3", "above_valence_edge_in_hse06_ev": 1.16, "below_conduction_edge_in_hse06_ev": 3.54}, {"from_charge": "+1", "to_charge": "+2", "above_valence_edge_in_hse06_ev": 1.43, "below_conduction_edge_in_hse06_ev": 3.27}, {"from_charge": "0", "to_charge": "+1", "above_valence_edge_in_hse06_ev": 2.01, "below_conduction_edge_in_hse06_ev": 2.69}, {"from_charge": "−1", "to_charge": "0", "above_valence_edge_in_hse06_ev": 1.72, "below_conduction_edge_in_hse06_ev": 2.98}], "u_by_charge_in_hse06_ev": {"+2": 0.47, "+1": 0.87, "0": -0.44}, "gained_by_the_glass_itself_in_hse06_ev": 0.14, "gained_by_the_glass_itself_in_r2scan_ev": 0.01, "states_in_hse06": [{"charge": "+3", "unpaired_electrons": 0, "lowest_of_the_charges_tried_at_fermi_levels": "below 2.35 eV", "formation_energy_in_r2scan_ev": -1.19, "correction_included_in_hse06_ev": 0.27, "bonds_of_the_added_Mo": "O at 1.73, O at 1.86, O at 1.86, O at 1.89, O at 1.95 Å", "unpaired_electrons_tried_in_either_method": [0], "starts": {"HSE06": 2, "r²SCAN": 8}, "largest_force_ev_per_angstrom": 0.02, "relaxed_positions_of_atoms_that_moved_over_0.15_angstrom": {"La5": [1.55, 9.93, 4.23], "La10": [2.58, 11.61, 1.0], "La13": [3.0, 1.92, 9.8], "La21": [10.9, 6.67, 0.61], "La24": [10.91, 4.59, 4.36], "La28": [1.42, 5.5, 10.3], "La36": [8.02, 5.54, 10.49], "La37": [11.06, 4.23, 8.89], "O44": [0.67, 1.25, 11.59], "O45": [8.78, 6.65, 12.38], "O47": [10.79, 5.0, 6.71], "O49": [8.8, 7.0, 8.72], "O50": [10.13, 6.04, 2.69], "O54": [2.64, 3.73, 11.22], "O68": [12.13, 8.29, 2.13], "O69": [11.38, 10.24, 8.59], "O71": [0.59, 5.16, 0.48], "O73": [3.45, 6.71, 10.28], "O75": [10.21, 10.29, 3.83], "O78": [0.91, 4.09, 8.52], "O82": [7.97, 13.01, 10.53], "O83": [10.51, 2.97, 11.38], "O87": [11.67, 2.4, 1.69], "O91": [10.45, 12.75, 1.5], "O92": [10.26, 8.87, -0.22], "O95": [11.21, 2.43, 5.03], "O97": [11.51, 12.5, 11.37], "O103": [11.53, 6.54, 10.29], "O104": [8.41, 9.85, 6.75], "Mo105": [11.31, 1.74, 12.29]}}, {"charge": "+2", "unpaired_electrons": 1, "carriers": "on or beside the defect", "lowest_of_the_charges_tried_at_fermi_levels": "above 2.35 eV and below 2.82 eV", "formation_energy_in_r2scan_ev": 0.66, "correction_included_in_hse06_ev": 0.07, "bonds_of_the_added_Mo": "O at 1.73, O at 1.95, O at 1.98, O at 1.99, O at 2.02 Å", "atoms_with_most_spin": [{"atom": "Mo105", "spin": 0.79}], "other_minima": [{"uncorrected_energy_over_this_in_hse06_ev": 0.11, "unpaired_electrons": 1}], "unpaired_electrons_tried_in_either_method": [1], "starts": {"HSE06": 2, "r²SCAN": 9}, "largest_force_ev_per_angstrom": 0.008, "relaxed_positions_of_atoms_that_moved_over_0.15_angstrom": {"La5": [1.57, 9.92, 4.23], "La21": [10.89, 6.67, 0.62], "La24": [10.92, 4.56, 4.35], "La28": [1.42, 5.52, 10.29], "La36": [8.02, 5.53, 10.51], "La37": [11.06, 4.23, 8.91], "O44": [0.75, 1.22, 11.62], "O45": [8.78, 6.63, 12.4], "O47": [10.78, 5.01, 6.71], "O49": [8.79, 6.98, 8.72], "O50": [10.13, 6.02, 2.69], "O54": [2.65, 3.77, 11.21], "O66": [8.92, 0.75, 4.28], "O68": [12.1, 8.3, 2.15], "O69": [11.38, 10.21, 8.58], "O73": [3.44, 6.73, 10.28], "O78": [0.9, 4.09, 8.52], "O82": [7.97, 13.0, 10.51], "O83": [10.52, 3.03, 11.36], "O84": [0.64, 11.11, 2.37], "O87": [11.75, 2.42, 1.77], "O91": [10.48, 12.64, 1.55], "O92": [10.25, 8.84, -0.24], "O103": [11.52, 6.54, 10.29], "Mo105": [11.28, 1.76, 12.26]}}, {"charge": "+1", "unpaired_electrons": 2, "carriers": "on or beside the defect", "lowest_of_the_charges_tried_at_fermi_levels": "above 2.82 eV and below 3.47 eV", "formation_energy_in_r2scan_ev": 2.89, "correction_included_in_hse06_ev": 0.01, "bonds_of_the_added_Mo": "O at 1.88, O at 1.93, O at 1.98, O at 2.04, O at 2.33 Å", "atoms_with_most_spin": [{"atom": "Mo105", "spin": 1.54}], "other_minima": [{"uncorrected_energy_over_this_in_hse06_ev": 0.89, "unpaired_electrons": 2, "carriers": "some trapped elsewhere in the film"}], "unpaired_electrons_tried_in_either_method": [0, 2], "starts": {"HSE06": 3, "r²SCAN": 13}, "largest_force_ev_per_angstrom": 0.022, "relaxed_positions_of_atoms_that_moved_over_0.15_angstrom": {"La1": [4.1, 7.73, 5.53], "La2": [9.74, 11.52, 9.93], "La3": [10.86, 7.96, 4.0], "La4": [7.4, 9.21, 4.92], "La8": [3.36, 9.1, 10.83], "La9": [10.6, 8.08, 10.02], "La10": [2.68, 11.64, 0.92], "La11": [3.84, 10.83, 7.54], "La12": [0.8, 1.06, 6.1], "La13": [3.02, 2.1, 9.89], "La14": [11.18, 0.94, 3.35], "La15": [5.86, 11.65, 10.6], "La16": [8.41, 11.68, 2.8], "La17": [4.96, 6.08, 12.09], "La18": [8.76, 5.73, 6.83], "La19": [6.73, 2.56, 9.19], "La21": [10.7, 5.15, 0.52], "La22": [4.8, 8.75, 2.15], "La25": [4.81, 12.41, 3.77], "La26": [1.1, 4.92, 6.39], "La27": [11.73, 10.47, 0.94], "La29": [1.12, 11.89, 9.86], "La30": [7.18, 2.44, 4.2], "La31": [7.92, 8.74, 12.25], "La32": [7.5, 6.06, 3.14], "La33": [10.55, 10.71, 6.29], "La34": [9.63, 2.19, 6.62], "La36": [7.98, 5.62, 10.24], "La37": [11.3, 3.86, 9.09], "La38": [4.05, 1.96, 6.64], "La40": [7.38, 12.06, 7.08], "La41": [3.98, 4.26, 4.0], "O42": [2.93, 7.87, 3.59], "O43": [6.4, 4.25, 11.25], "O44": [0.72, 1.42, 11.73], "O45": [9.28, 6.87, 11.7], "O46": [6.56, 6.15, 7.91], "O47": [11.1, 4.93, 6.84], "O49": [9.03, 7.2, 8.72], "O50": [9.89, 5.98, 2.55], "O51": [5.54, 9.24, 6.59], "O52": [8.83, 3.87, 8.55], "O53": [4.56, 3.36, 8.51], "O54": [2.9, 3.84, 11.41], "O55": [3.72, 5.45, 6.01], "O56": [12.69, 6.05, 4.28], "O57": [6.55, 7.32, 10.7], "O58": [2.07, 9.99, 8.9], "O59": [7.06, 2.07, 6.63], "O60": [6.45, 1.11, 2.16], "O61": [2.14, 3.04, 5.55], "O62": [5.89, 7.55, 4.1], "O64": [4.58, 10.09, 0.19], "O66": [9.04, 0.88, 4.32], "O67": [3.57, 12.41, 5.7], "O68": [12.46, 8.85, 2.54], "O69": [11.29, 9.97, 8.64], "O70": [3.33, 12.18, 10.76], "O71": [0.52, 5.16, 0.5], "O72": [6.3, 6.97, 1.33], "O76": [2.09, 0.76, 8.01], "O77": [4.87, 2.23, 4.53], "O78": [1.23, 3.79, 8.77], "O79": [11.57, 1.85, 7.99], "O80": [6.13, 4.2, 2.95], "O81": [6.86, 11.63, 4.74], "O82": [7.89, 12.84, 9.82], "O83": [10.48, 3.31, 11.44], "O85": [5.19, 1.65, 10.93], "O86": [12.09, 8.98, 5.68], "O87": [11.5, 3.05, 1.92], "O88": [7.82, 10.05, 10.28], "O89": [8.72, 4.16, 4.91], "O90": [7.24, 9.75, 2.19], "O91": [10.45, 12.66, 1.54], "O92": [10.07, 9.45, -0.41], "O93": [3.05, 4.63, 2.02], "O94": [1.76, 6.54, 7.96], "O95": [11.47, 2.5, 5.05], "O97": [11.47, 12.6, 11.22], "O98": [5.44, 12.58, 8.28], "O99": [9.65, 12.39, 7.63], "O102": [8.76, 7.21, 4.99], "O103": [11.64, 6.01, 10.34], "Mo105": [11.25, 1.83, 12.3]}}, {"charge": "0", "unpaired_electrons": 3, "carriers": "on or beside the defect", "formation_energy_in_r2scan_ev": 5.83, "bonds_of_the_added_Mo": "O at 2.03, O at 2.04, O at 2.09, O at 2.14, O at 2.35 Å", "atoms_with_most_spin": [{"atom": "Mo105", "spin": 2.36}, {"atom": "O83", "spin": 0.13, "from_the_added_atom_angstrom": 2.0, "bonds": "Mo at 2.03, La at 2.32, La at 2.37 Å"}, {"atom": "O97", "spin": 0.11, "from_the_added_atom_angstrom": 2.0, "bonds": "Mo at 2.04, La at 2.37, La at 2.40, La at 2.61 Å"}, {"atom": "O44", "spin": 0.1, "from_the_added_atom_angstrom": 2.1, "bonds": "Mo at 2.14, La at 2.52, La at 2.63, La at 2.75, La at 2.77 Å"}], "other_minima": [{"uncorrected_energy_over_this_in_hse06_ev": -0.13, "unpaired_electrons": 3, "carriers": "some trapped elsewhere in the film"}, {"uncorrected_energy_over_this_in_hse06_ev": -0.13, "unpaired_electrons": 1, "carriers": "some trapped elsewhere in the film"}, {"uncorrected_energy_over_this_in_hse06_ev": 0.04, "unpaired_electrons": 1}, {"uncorrected_energy_over_this_in_hse06_ev": 0.12, "unpaired_electrons": 3}], "unpaired_electrons_tried_in_either_method": [1, 3], "starts": {"HSE06": 5, "r²SCAN": 15}, "largest_force_ev_per_angstrom": 0.026, "relaxed_positions_of_atoms_that_moved_over_0.15_angstrom": {"La1": [3.96, 7.65, 5.71], "La2": [9.72, 11.62, 10.0], "La3": [10.88, 7.94, 4.06], "La9": [10.45, 8.21, 10.04], "La12": [0.69, 1.01, 6.21], "La15": [5.92, 11.65, 10.59], "La18": [8.72, 5.71, 6.78], "La19": [6.63, 2.5, 9.14], "La21": [10.74, 5.22, 0.45], "La26": [1.14, 4.96, 6.31], "La29": [1.11, 11.85, 9.95], "La30": [7.22, 2.44, 4.11], "La32": [7.68, 6.07, 2.99], "La33": [10.49, 10.68, 6.33], "La34": [9.54, 2.2, 6.68], "La36": [7.93, 5.62, 10.2], "La37": [11.32, 3.94, 9.07], "La38": [3.96, 2.23, 6.46], "La40": [7.29, 12.06, 6.91], "La41": [4.46, 4.74, 3.78], "O42": [2.92, 7.8, 3.69], "O43": [6.33, 4.24, 11.13], "O45": [9.18, 6.85, 11.73], "O46": [6.51, 6.15, 7.86], "O47": [11.08, 5.01, 6.74], "O48": [0.05, 11.47, 5.25], "O49": [8.97, 7.18, 8.67], "O50": [10.02, 5.99, 2.56], "O51": [5.47, 9.18, 6.51], "O52": [8.8, 3.88, 8.51], "O55": [3.82, 5.12, 5.99], "O58": [2.09, 10.0, 8.94], "O59": [7.04, 2.1, 6.54], "O64": [5.05, 9.83, 0.14], "O67": [3.62, 12.54, 5.72], "O69": [11.28, 10.02, 8.67], "O71": [0.58, 5.18, 0.49], "O72": [6.21, 6.92, 1.3], "O76": [2.04, 0.71, 8.1], "O77": [4.86, 2.5, 4.36], "O78": [1.21, 3.98, 8.69], "O79": [11.48, 1.87, 8.07], "O80": [6.43, 4.15, 2.63], "O81": [6.75, 11.54, 4.67], "O82": [7.95, 12.96, 10.19], "O83": [10.92, 3.49, 11.36], "O85": [5.11, 1.64, 10.92], "O87": [11.56, 3.01, 2.03], "O88": [7.88, 10.03, 10.16], "O90": [7.25, 9.48, 2.39], "O91": [10.39, 12.54, 1.65], "O92": [9.97, 9.51, -0.32], "O94": [2.17, 6.7, 7.58], "O95": [11.33, 2.41, 5.13], "O97": [11.5, 12.55, 11.31], "O98": [5.52, 12.69, 8.29], "O99": [9.51, 12.39, 7.67], "O103": [11.7, 6.3, 10.31], "O104": [8.26, 9.88, 6.87], "Mo105": [11.29, 1.79, 12.39]}}, {"charge": "−1", "unpaired_electrons": 4, "carriers": "on or beside the defect", "lowest_of_the_charges_tried_at_fermi_levels": "above 3.47 eV", "formation_energy_in_r2scan_ev": 8.41, "correction_included_in_hse06_ev": 0.1, "bonds_of_the_added_Mo": "O at 2.10, O at 2.13, O at 2.18, O at 2.24 Å", "atoms_with_most_spin": [{"atom": "Mo105", "spin": 3.27}, {"atom": "O44", "spin": 0.14, "from_the_added_atom_angstrom": 2.1, "bonds": "Mo at 2.13, La at 2.50, La at 2.63, La at 2.66, La at 2.85 Å"}, {"atom": "O97", "spin": 0.13, "from_the_added_atom_angstrom": 2.1, "bonds": "Mo at 2.10, La at 2.36, La at 2.37, La at 2.55 Å"}, {"atom": "O87", "spin": 0.12, "from_the_added_atom_angstrom": 2.2, "bonds": "Mo at 2.24, La at 2.41, La at 2.52, La at 2.62 Å"}], "other_minima": [{"uncorrected_energy_over_this_in_hse06_ev": 0.24, "unpaired_electrons": 2}, {"uncorrected_energy_over_this_in_hse06_ev": 0.27, "unpaired_electrons": 4}, {"uncorrected_energy_over_this_in_hse06_ev": 0.35, "unpaired_electrons": 2, "carriers": "some trapped elsewhere in the film"}, {"uncorrected_energy_over_this_in_hse06_ev": 0.35, "unpaired_electrons": 4, "carriers": "some trapped elsewhere in the film"}], "unpaired_electrons_tried_in_either_method": [0, 2, 4], "starts": {"HSE06": 5, "r²SCAN": 15}, "largest_force_ev_per_angstrom": 0.02, "relaxed_positions_of_atoms_that_moved_over_0.15_angstrom": {"La2": [9.69, 11.71, 9.89], "La8": [3.3, 9.16, 10.82], "La9": [10.5, 8.25, 9.7], "La10": [2.65, 11.62, 0.94], "La12": [0.65, 1.04, 6.27], "La13": [3.03, 2.11, 9.97], "La15": [5.88, 11.66, 10.64], "La19": [6.63, 2.49, 9.17], "La21": [10.8, 6.58, 0.65], "La22": [4.69, 8.66, 2.21], "La23": [4.36, 5.59, 8.23], "La24": [11.06, 4.29, 4.04], "La26": [1.18, 5.05, 6.26], "La28": [1.45, 5.68, 10.38], "La29": [1.1, 12.01, 9.96], "La30": [7.22, 2.42, 4.07], "La33": [10.49, 10.69, 6.3], "La34": [9.47, 2.21, 6.67], "La36": [8.22, 5.56, 10.51], "La37": [11.24, 4.09, 8.93], "La38": [3.9, 2.36, 6.4], "La40": [7.24, 12.03, 6.83], "La41": [4.53, 4.84, 3.76], "O42": [2.88, 7.81, 3.73], "O43": [6.43, 4.19, 11.11], "O45": [8.68, 6.64, 12.58], "O47": [11.02, 5.01, 6.81], "O49": [8.83, 7.04, 8.64], "O50": [10.08, 5.96, 2.72], "O52": [8.68, 3.89, 8.56], "O54": [3.02, 4.0, 11.39], "O58": [2.08, 10.2, 8.91], "O59": [6.99, 2.08, 6.49], "O61": [1.72, 2.96, 5.7], "O63": [1.43, 10.37, 11.79], "O64": [4.72, 9.97, 0.22], "O67": [3.62, 12.6, 5.72], "O68": [12.04, 8.29, 2.15], "O69": [11.19, 10.12, 8.52], "O70": [3.43, 12.09, 10.8], "O71": [0.54, 5.16, 0.51], "O76": [2.08, 0.89, 8.1], "O77": [4.86, 2.54, 4.29], "O78": [1.06, 4.25, 8.63], "O79": [11.42, 1.87, 8.16], "O80": [6.48, 4.16, 2.58], "O81": [6.72, 11.52, 4.61], "O82": [7.97, 12.99, 10.32], "O83": [10.74, 5.76, 10.61], "O84": [0.65, 11.11, 2.33], "O85": [5.11, 1.65, 10.94], "O87": [11.74, 2.63, 2.13], "O88": [7.97, 10.03, 10.21], "O89": [8.79, 4.02, 4.87], "O90": [7.24, 9.42, 2.3], "O91": [10.32, 12.3, 1.72], "O92": [10.08, 8.8, -0.23], "O93": [3.17, 4.65, 2.0], "O94": [2.44, 6.81, 7.33], "O95": [11.27, 2.31, 5.17], "O98": [5.62, 12.64, 8.37], "O99": [9.43, 12.41, 7.66], "O100": [3.16, 7.51, 0.72], "O103": [12.74, 7.94, 9.84], "Mo105": [11.46, 1.53, 12.54]}}]}